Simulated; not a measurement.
{"formula": "YZrCo2Zn", "space_group": "Imm2", "property": "magnetic ground state among collinear orders", "method": {"name": "r²SCAN", "program": "dft", "known_error": "On metals of V to Ni other than oxides and halides in our tests, it told rightly whether a magnet has a net moment or is an antiferromagnet in 82 of 96, made strong magnets' net moments 14% too large on average, and gave moments to 13 of 22 that have no magnetic order. Its competing phases and elements may have used any of our builds. Put on one zero, their energies agreed within 0.13 meV per atom in nine of ten, but about one magnetic run in fifty ended in another state."}, "notes": ["The moments are spins alone, and a site's is that within a sphere whose radius is about 0.4 of its atom's shortest bond.", "r²SCAN puts the magnetic metals Cr, Fe and Co too low in energy beside many of their compounds, so one that has been made can seem unstable, most of all where that element is among its competing phases.", "Plain r²SCAN's moments in the antiferromagnetic metals that we tested were about right where the measured ones are large, but 1 to 2 μB too high where those are about 2 μB or less. Plain r²SCAN also gives moments, small or large, to many metals that have no magnetic order."], "caution": "Some of these results are doubtful; see the notes after them.", "structure": {"cell": {"a": 4.163, "b": 5.281, "c": 7.737}, "sites": [["Y", "2a", 0, 0, 0], ["Zr", "2a", 0, 0, 0.4212], ["Co", "4d", 0, 0.2867, 0.7086], ["Zn", "2b", 0, 0.5, 0.2041]], "relaxed_in": "r²SCAN", "starting_structure": "a calculated one from the Open Quantum Materials Database"}, "values": {"magnetic_order": "antiferromagnetic", "kind_of_order_is_decided_in_this_method": true, "net_moment_μB_per_formula_unit": 0.0, "site_moments_μB": {"Zr": [0.05, -0.05], "Co": [1.0, -1.0], "Zn": [0.03, -0.03]}, "list_of_orders": [{"order": "the ground state's order (spins opposed in none of the Co–Co pairs at 3.01 Å, none at 4.18 Å and all at 4.41 Å)", "energy_meV_per_magnetic_atom": -10.9}, {"order": "parallel spins", "energy_meV_per_magnetic_atom": 0}, {"order": "spins opposed in all of the Co–Co pairs at 3.01 Å, all at 4.18 Å and half at 4.41 Å", "energy_meV_per_magnetic_atom": 1.4}, {"order": "spins opposed in all of the Co–Co pairs at 3.01 Å, none at 4.18 Å and half at 4.41 Å", "energy_meV_per_magnetic_atom": 5.1}]}, "ground_state": {"method": "r²SCAN", "program": "dft", "energy_above_hull_meV_per_atom": 115}, "notes_on_the_results": {"notes": ["By their coarse meshes of k-points, the list's energies can be several meV off.", "Spins are parallel out to 4.16 Å, and opposed in all of the Co–Co pairs at 4.41 Å and in none at 4.73 Å. The spins form alternating (001) layers, 3.9 Å apart.", "This is the lowest state found from ten collinear starts. The list's distances and energies, per Co, are from rougher runs with fewer k-points, on the structure relaxed from parallel spins. With the two compared states relaxed and with the full k-points, this state lies 12.1 meV per Co below parallel spins. The list leaves out further states, from +14.2 up."]}}